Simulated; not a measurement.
{"material": "Pt(111) on LaAlO₃(11−20) (rhombohedral perovskite structure)", "family": "metal films on oxides and halides", "design": {"metal": "Pt(111)", "substrate": "LaAlO3(11-20)"}, "interface": "Pt(111) on LaAlO₃(11−20) (rhombohedral perovskite structure)", "metal_structure": "fcc", "model": "A clean film on a clean face, at 0 K. It is strained to a common cell with at least six of its atoms to a layer, and never to a smaller one or a multiple of that, even where the two lattices match, so it usually meets the face at many different sites. The work of adhesion is the work to part them, or twice the metal's surface energy if that is less. The contact angle follows from it by the Young–Dupré equation.", "method": "r²SCAN+rVV10 with PAW at 450 eV, in the DFT code. The learned potential PET-MAD searched for the face's reconstruction and the film's placing, and DFT relaxed the lowest that it found, with the ceramic's lower half held and the film's outer layers rigid. There is no dipole correction. Each material's crystal and surface energy, and an insulator's band edges, were calculated once beforehand, and aren't among this design's timed runs.", "check_against_measurements": {"summary": "The work of adhesion was compared with published wetting, mostly read at second hand (Harding 1970, Ogino 1973, Li 1992, Gladkikh 2015, and others). Nearly all is of liquid drops, whose works were divided by 0.78, the median ratio of the liquids' measured tensions to the calculated surface energies. On 46 pairs, changes were 0.73 J/m² off, against 0.84 for predicting none, but changes of substrate alone were no better than predicting none, and Fe, Co and Ni on silica came out about 1 J/m² too low. So the least change is supported only for a change of metal. A single contact angle, fitted to all pairs, does better, at 0.60. Pairs that reacted in the laboratory were left out, though some are allowed here, such as Ti on MgO. The angle was not scored, and the height and the barrier are unchecked. Three pairs that were found later, on Y₂O₃ and BaTiO₃, were missed by 0.4 to 0.6 J/m², and leave those figures nearly as they are. Only 16 of the listed crystals were compared, so the rest are unchecked, as are films of Sb, Bi and compounds.", "properties": {"work of adhesion": {"bar": "missed, with an error in a change of 0.73 J/m² where at most 0.45 was allowed, and 73% of signs right where 80% were needed", "least_change_taken_as_resolved": "0.8 J/m²"}}, "failed": {"a work of adhesion's change between two substrates": "an error in a change of 0.68 J/m², against a bar of 0.45 and 0.60 for predicting no change"}}, "work_of_adhesion_J_per_m2": 1.37, "work_to_part_J_per_m2": 1.37, "work_to_part_before_sides_relax_J_per_m2": 1.7, "work_to_part_by_PET_MAD_J_per_m2": 0.95, "given_back_as_sides_relax_J_per_m2": {"film": 0.14, "ceramic": 0.19}, "contact_angle_degrees": 110, "metal_surface_energy_J_per_m2": 2.1, "ceramic_surface_energy_mean_of_both_faces_J_per_m2": 1.86, "first_layer_above_highest_ceramic_atom_angstrom": 1.98, "first_layer_to_nearest_ceramic_atom": {"Pt–O": {"least_angstrom": 2.06, "mean_angstrom": 2.72, "film_atoms": 12, "film_atoms_near_the_least": 4, "near_means_within_angstrom": 0.35}, "Pt–La": {"least_angstrom": 3.03, "mean_angstrom": 3.46, "film_atoms": 12, "film_atoms_near_the_least": 4, "near_means_within_angstrom": 0.35}, "Pt–Al": {"least_angstrom": 3.04, "mean_angstrom": 3.61, "film_atoms": 12, "film_atoms_near_the_least": 4, "near_means_within_angstrom": 0.35}}, "in_the_top_angstrom_of_a_cell_of_the_bare_face": "3 O and 2 La", "area_angstrom2": 80.8, "film_principal_strains": [0.0488, -0.0375], "angle_as_laid_between_film_shortest_in_plane_bond_and_face_shortest_repeat_degrees": 0.0, "k_mesh": [5, 2, 1], "electron_barrier_with_HSE06_edges_eV": 2.44, "ceramic_HSE06_gap_on_its_mesh_eV": 5.29, "barrier_range_over_the_middle_atoms_eV": 0.34, "barrier_definition": "The bulk's HSE06 conduction edge, lined up on the electrostatic potential at the slab's middle atoms, less the slab's r²SCAN+rVV10 Fermi level. The range is the span of those atoms' line-ups. That span is between single sites of a thin, relaxed slab, and isn't the mean's error. In 173 test designs the innermost atoms alone moved the mean by at most about 0.25 eV.", "bulk_HSE06_and_r2SCAN_edges_seconds_on_16_CPUs": 36, "crystals": ["LaAlO₃ is indexed in R-3c, with a = 5.353 Å, c = 13.077 Å, as DFT relaxed it. It started from the Crystallography Open Database's entry 1521190, which PET-MAD relaxed first."], "structure_relaxed_by_PET_MAD": {"cell_angstrom": [[-0.014, 5.344, 0.0], [-15.127, 0.0, 0.0], [0.0, 0.0, 29.9]], "elements": ["O", "O", "O", "O", "O", "O", "La", "La", "La", "La", "Al", "Al", "Al", "Al", "O", "O", "O", "O", "O", "O", "O", "O", "O", "O", "O", "O", "La", "La", "La", "La", "Al", "Al", "Al", "Al", "O", "O", "O", "O", "O", "O", "O", "O", "O", "O", "O", "O", "La", "La", "La", "La", "Al", "Al", "Al", "Al", "O", "O", "O", "O", "O", "O", "O", "O", "O", "O", "O", "O", "La", "La", "La", "La", "Al", "Al", "Al", "Al", "O", "O", "O", "O", "O", "O", "Pt", "Pt", "Pt", "Pt", "Pt", "Pt", "Pt", "Pt", "Pt", "Pt", "Pt", "Pt", "Pt", "Pt", "Pt", "Pt", "Pt", "Pt", "Pt", "Pt", "Pt", "Pt", "Pt", "Pt", "Pt", "Pt", "Pt", "Pt", "Pt", "Pt", "Pt", "Pt", "Pt", "Pt", "Pt", "Pt", "Pt", "Pt", "Pt", "Pt", "Pt", "Pt", "Pt", "Pt", "Pt", "Pt", "Pt", "Pt"], "positions_angstrom": [[-3.806, 1.671, 5.5], [-11.37, 1.671, 5.5], [-7.553, 3.668, 5.5], [-15.117, 3.668, 5.5], [-1.905, 5.341, 6.412], [-9.469, 5.341, 6.412], [-1.898, 2.67, 6.418], [-9.462, 2.67, 6.418], [-5.68, 2.669, 6.457], [-13.243, 2.669, 6.457], [-0.032, 5.124, 6.594], [-7.596, 5.124, 6.594], [-3.764, 0.216, 6.594], [-11.328, 0.216, 6.594], [-5.687, 5.342, 6.539], [-13.251, 5.342, 6.539], [-3.74, 3.911, 7.615], [-11.304, 3.911, 7.615], [-0.057, 1.429, 7.616], [-7.62, 1.429, 7.616], [-0.078, 4.144, 8.091], [-7.641, 4.144, 8.091], [-3.719, 1.197, 8.091], [-11.282, 1.197, 8.091], [-5.68, 2.671, 9.063], [-13.244, 2.671, 9.063], [-5.687, 5.342, 9.209], [-13.25, 5.342, 9.209], [-1.904, 5.342, 9.22], [-9.468, 5.342, 9.22], [-3.802, 2.677, 9.187], [-11.365, 2.677, 9.187], [-15.122, 2.665, 9.187], [-7.558, 2.665, 9.187], [-1.898, 2.671, 9.292], [-9.462, 2.671, 9.292], [-7.461, 1.261, 10.464], [-15.025, 1.261, 10.464], [-3.898, 4.082, 10.464], [-11.462, 4.082, 10.464], [-7.468, 3.933, 10.614], [-15.032, 3.933, 10.614], [-3.891, 1.41, 10.614], [-11.455, 1.41, 10.614], [-1.901, 5.354, 11.744], [-9.473, 5.334, 11.748], [-1.869, 2.665, 11.851], [-9.496, 2.679, 11.853], [-5.681, 2.673, 11.827], [-13.244, 2.674, 11.864], [-15.14, 5.345, 11.899], [-7.578, 5.355, 11.897], [-3.78, -0.011, 11.896], [-11.348, -0.002, 11.9], [-5.686, 5.341, 12.021], [-13.251, 5.34, 12.006], [-3.674, 3.856, 13.012], [-11.295, 3.877, 13.035], [-0.064, 1.466, 13.029], [-7.68, 1.495, 13.004], [-3.716, 1.145, 13.471], [-11.268, 1.212, 13.449], [-0.101, 4.134, 13.451], [-7.644, 4.204, 13.476], [-5.679, 2.677, 14.326], [-13.247, 2.682, 14.428], [-5.682, 5.341, 14.632], [-13.246, 5.343, 14.579], [-1.924, 5.304, 14.758], [-9.454, 5.399, 14.746], [-3.778, 2.731, 14.416], [-11.342, 2.784, 14.504], [-0.018, 2.558, 14.49], [-7.579, 2.613, 14.411], [-1.896, 2.615, 14.613], [-9.46, 2.718, 14.607], [-7.464, 1.259, 15.594], [-15.065, 1.057, 15.567], [-3.888, 4.081, 15.606], [-11.411, 4.295, 15.565], [-16.951, 4.871, 17.721], [-17.007, 7.559, 17.68], [-19.429, 6.22, 17.526], [-22.103, 4.458, 17.602], [-19.481, 8.89, 17.55], [-22.082, 7.122, 17.522], [-24.586, 5.823, 17.72], [-27.034, 4.482, 17.55], [-24.549, 8.484, 17.666], [-27.007, 7.163, 17.393], [-14.515, 6.218, 17.534], [-14.541, 8.882, 17.466], [-15.319, 4.696, 19.906], [-15.348, 7.376, 19.905], [-17.914, 6.1, 19.928], [-20.411, 4.766, 19.863], [-17.915, 8.764, 19.941], [-20.458, 7.449, 19.731], [-22.927, 5.948, 19.927], [-25.49, 4.578, 19.943], [-22.946, 8.616, 19.911], [-25.526, 7.254, 19.902], [-28.012, 5.939, 19.734], [-27.994, 8.612, 19.812], [-13.727, 4.663, 22.134], [-13.734, 7.335, 22.134], [-16.252, 5.999, 22.134], [-18.77, 4.663, 22.134], [-16.259, 8.671, 22.134], [-18.777, 7.335, 22.134], [-21.295, 5.999, 22.134], [-23.812, 4.663, 22.134], [-21.301, 8.671, 22.134], [-23.819, 7.335, 22.134], [-26.337, 5.999, 22.134], [-26.344, 8.671, 22.134], [-17.089, 4.663, 24.4], [-17.096, 7.335, 24.4], [-19.614, 5.999, 24.4], [-22.132, 4.663, 24.4], [-19.621, 8.671, 24.4], [-22.138, 7.335, 24.4], [-24.656, 5.999, 24.4], [-27.174, 4.663, 24.4], [-24.663, 8.671, 24.4], [-27.181, 7.335, 24.4], [-14.571, 5.999, 24.4], [-14.578, 8.671, 24.4]]}, "structure_relaxed_by_DFT": {"cell_angstrom": [[-0.014, 5.344, 0.0], [-15.127, 0.0, 0.0], [0.0, 0.0, 29.9]], "elements": ["O", "O", "O", "O", "O", "O", "La", "La", "La", "La", "Al", "Al", "Al", "Al", "O", "O", "O", "O", "O", "O", "O", "O", "O", "O", "O", "O", "La", "La", "La", "La", "Al", "Al", "Al", "Al", "O", "O", "O", "O", "O", "O", "O", "O", "O", "O", "O", "O", "La", "La", "La", "La", "Al", "Al", "Al", "Al", "O", "O", "O", "O", "O", "O", "O", "O", "O", "O", "O", "O", "La", "La", "La", "La", "Al", "Al", "Al", "Al", "O", "O", "O", "O", "O", "O", "Pt", "Pt", "Pt", "Pt", "Pt", "Pt", "Pt", "Pt", "Pt", "Pt", "Pt", "Pt", "Pt", "Pt", "Pt", "Pt", "Pt", "Pt", "Pt", "Pt", "Pt", "Pt", "Pt", "Pt", "Pt", "Pt", "Pt", "Pt", "Pt", "Pt", "Pt", "Pt", "Pt", "Pt", "Pt", "Pt", "Pt", "Pt", "Pt", "Pt", "Pt", "Pt", "Pt", "Pt", "Pt", "Pt", "Pt", "Pt"], "positions_angstrom": [[-3.806, 1.671, 5.5], [-11.37, 1.671, 5.5], [-7.553, 3.668, 5.5], [-15.117, 3.668, 5.5], [-1.905, 5.341, 6.412], [-9.469, 5.341, 6.412], [-1.898, 2.67, 6.418], [-9.462, 2.67, 6.418], [-5.68, 2.669, 6.457], [-13.243, 2.669, 6.457], [-0.032, 5.124, 6.594], [-7.596, 5.124, 6.594], [-3.764, 0.216, 6.594], [-11.328, 0.216, 6.594], [-5.687, 5.342, 6.539], [-13.251, 5.342, 6.539], [-3.74, 3.911, 7.615], [-11.304, 3.911, 7.615], [-0.057, 1.429, 7.616], [-7.62, 1.429, 7.616], [-0.078, 4.144, 8.091], [-7.641, 4.144, 8.091], [-3.719, 1.197, 8.091], [-11.282, 1.197, 8.091], [-5.68, 2.671, 9.063], [-13.244, 2.671, 9.063], [-5.687, 5.342, 9.209], [-13.25, 5.342, 9.209], [-1.904, 5.342, 9.22], [-9.468, 5.342, 9.22], [-3.802, 2.677, 9.187], [-11.365, 2.677, 9.187], [-15.122, 2.665, 9.187], [-7.558, 2.665, 9.187], [-1.898, 2.671, 9.292], [-9.462, 2.671, 9.292], [-7.461, 1.261, 10.464], [-15.025, 1.261, 10.464], [-3.898, 4.082, 10.464], [-11.462, 4.082, 10.464], [-7.468, 3.933, 10.614], [-15.032, 3.933, 10.614], [-3.891, 1.41, 10.614], [-11.455, 1.41, 10.614], [-1.9, 5.353, 11.75], [-9.467, 5.33, 11.753], [-1.864, 2.659, 11.852], [-9.491, 2.682, 11.856], [-5.677, 2.671, 11.826], [-13.237, 2.672, 11.857], [-15.139, 5.344, 11.888], [-7.574, 5.356, 11.891], [-3.778, -0.015, 11.892], [-11.342, -0.004, 11.891], [-5.682, 5.343, 12.027], [-13.247, 5.341, 11.994], [-3.668, 3.849, 13.008], [-11.29, 3.878, 13.033], [-0.061, 1.458, 13.026], [-7.681, 1.492, 13.003], [-3.705, 1.141, 13.476], [-11.254, 1.218, 13.437], [-0.097, 4.123, 13.441], [-7.635, 4.199, 13.477], [-5.671, 2.67, 14.325], [-13.241, 2.679, 14.404], [-5.674, 5.34, 14.625], [-13.238, 5.342, 14.53], [-1.902, 5.285, 14.727], [-9.45, 5.405, 14.724], [-3.77, 2.733, 14.414], [-11.341, 2.794, 14.515], [-0.003, 2.536, 14.492], [-7.572, 2.602, 14.408], [-1.885, 2.614, 14.621], [-9.452, 2.727, 14.614], [-7.45, 1.248, 15.581], [-15.044, 1.034, 15.551], [-3.885, 4.086, 15.585], [-11.413, 4.323, 15.54], [-16.894, 4.839, 17.716], [-16.945, 7.525, 17.657], [-19.363, 6.25, 17.57], [-22.067, 4.471, 17.613], [-19.447, 8.916, 17.534], [-21.989, 7.135, 17.492], [-24.534, 5.837, 17.736], [-27.02, 4.466, 17.534], [-24.495, 8.496, 17.617], [-26.907, 7.155, 17.36], [-14.394, 6.185, 17.508], [-14.528, 8.845, 17.462], [-15.32, 4.71, 19.885], [-15.364, 7.39, 19.862], [-17.902, 6.084, 19.893], [-20.412, 4.768, 19.822], [-17.959, 8.749, 19.894], [-20.495, 7.449, 19.726], [-22.926, 5.955, 19.888], [-25.537, 4.592, 19.897], [-22.998, 8.618, 19.879], [-25.542, 7.276, 19.859], [-28.022, 5.972, 19.722], [-28.012, 8.629, 19.77], [-13.799, 4.67, 22.08], [-13.806, 7.342, 22.08], [-16.324, 6.006, 22.08], [-18.841, 4.67, 22.08], [-16.33, 8.677, 22.08], [-18.848, 7.342, 22.08], [-21.366, 6.006, 22.08], [-23.884, 4.67, 22.08], [-21.373, 8.677, 22.08], [-23.891, 7.342, 22.08], [-26.408, 6.006, 22.08], [-26.415, 8.677, 22.08], [-17.16, 4.67, 24.346], [-17.167, 7.342, 24.346], [-19.685, 6.006, 24.346], [-22.203, 4.67, 24.346], [-19.692, 8.677, 24.346], [-22.21, 7.342, 24.346], [-24.728, 6.006, 24.346], [-27.246, 4.67, 24.346], [-24.734, 8.677, 24.346], [-27.252, 7.342, 24.346], [-14.643, 6.006, 24.346], [-14.65, 8.677, 24.346]]}, "run_times": ["search of a film's placings with PET-MAD (128 atoms): 113 s on 16 vCPUs (AMD EPYC).", "r²SCAN+rVV10 relaxation of a slab, 5 runs (48 to 128 atoms): 66 to 564 s each on 16 vCPUs (AMD EPYC, Intel Xeon).", "r²SCAN+rVV10 levels of a slab (128 atoms): 169 s on 16 vCPUs (AMD EPYC)."]}